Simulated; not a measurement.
{"formula": "SrAg2Sn2", "space_group": "I4/mmm", "property": "electric field gradients and quadrupole couplings", "method": {"name": "r²SCAN", "program": "dft", "known_error": "In our tests on 74 crystals, 83 quadrupole couplings of various elements lay typically 10% from the measured ones, and within 25% four times in five, though small ones can be far off."}, "notes": ["The gradients are for atoms at rest. Vzz is the tensor's principal value of largest size. A coupling is the size of eQVzz/h, for the isotope's tabulated quadrupole moment Q (Stone, IAEA, INDC(NDS)-0833, 2021).", "Spin–orbit coupling is left out, which can move the gradients at and beside Sn. In our tests it moved some heavy elements' by next to nothing, and Bi's in Bi₂Se₃ by over half."], "caution": "Some of these results are doubtful; see the notes after them.", "structure": {"cell": {"a": 4.698, "c": 11.632}, "sites": [["Sr", "2a", 0, 0, 0], ["Ag", "4d", 0, 0.5, 0.25], ["Sn", "4e", 0, 0, 0.3787]], "relaxed_in": "r²SCAN", "starting_structure": "a measured one from the Crystallography Open Database"}, "values": {"sites": {"Sr": {"Vzz_1e21_V_per_m2": 1.33, "asymmetry": 0.0, "Vzz_axis": "along c", "isotope": "87Sr", "quadrupole_coupling_size_MHz": 9.78, "highest_NQR_line_MHz": 1.63}, "Ag": {"Vzz_1e21_V_per_m2": -1.13, "asymmetry": 0.0}, "Sn": {"Vzz_1e21_V_per_m2": 7.07, "asymmetry": 0.0}}}, "ground_state": {"method": "r²SCAN", "program": "dft", "energy_above_hull_meV_per_atom": 0, "magnetic_order": "none"}, "notes_on_the_results": {"notes": ["At Ag and Sn, a coarser mesh of k-points may change the gradient by up to a quarter, or by 0.04 × 10²¹ V/m² where it is small."]}, "run_times": {"this_property": ["r²SCAN single point with electric field gradients, 2 runs (5 atoms): 12 s (1,600 k-points) and 19 s (3,087 k-points) on 4 vCPUs (AMD EPYC)."]}}